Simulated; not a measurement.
{"series": "The cleavage of L1₂ Ir3Ta", "what_changes": "the plane", "about": "These values are gathered from the members' own records, and the series may have further members that aren't given here. A pair of members is compared in the methods that have both. The methods disagree on it if two put it in opposite orders, each by more than any stated margin, and it's otherwise too close to tell if one is within that margin. Signs are counted likewise. A percentage is null where the mean size is within the margin. Agreement between methods doesn't show that they're right.", "quantities": [{"quantity": "the lowest relaxed work of separation, in J/m²", "methods_and_checks": ["The work of separation is the energy to part the crystal at a cut, per unit area, and so is the sum of the two new faces' energies. The rigid one moves the two sides apart with no atom relaxed, and the traction is its slope with the opening. r²SCAN relaxed a member in VASP 6.6.1 (a patched build), and any other functional is a single point on its structures, strained to its own lattice but for HSE06 and r²SCAN+rVV10. The main method missed its check against published measurements, most of them taken from abstracts or at second hand: Griffith's toughness was off by 64% (1.3 MPa√m) at the median of 12 measured planes of metallic crystals, and too low in 9, as plastic flow adds to the real one, and the order was right in 60% of the pairs whose measurements differ by over 30%. The plane of lowest toughness was one that is seen to cleave most readily in 36 of 47 crystals."], "members": [{"member": "(1 0 0)", "r2SCAN": 7.15, "PBEsol": 7.36, "RPBE": 6.08, "r2SCAN+rVV10": 7.95}, {"member": "(1 1 1)", "r2SCAN": 5.86, "PBEsol": 6.09, "RPBE": 4.94, "r2SCAN+rVV10": 6.66}], "agreement": {"margin": 0.03, "all methods": {"on_each_member's_sign": {"agree": 2, "disagree": 0}, "on_each_pair's_order": {"agree": 1, "disagree": 0}}, "PBEsol against r2SCAN": {"on_each_member's_sign": {"agree": 2, "disagree": 0}, "on_each_pair's_order": {"agree": 1, "disagree": 0}, "mean_difference": 0.22, "mean_absolute_difference_as_percent_of_the_mean_size": 3.4, "mean_absolute_difference_in_changes_between_members_as_percent_of_their_mean_size": 1.6}, "RPBE against r2SCAN": {"on_each_member's_sign": {"agree": 2, "disagree": 0}, "on_each_pair's_order": {"agree": 1, "disagree": 0}, "mean_difference": -0.995, "mean_absolute_difference_as_percent_of_the_mean_size": 15.3, "mean_absolute_difference_in_changes_between_members_as_percent_of_their_mean_size": 11.6}, "r2SCAN+rVV10 against r2SCAN": {"on_each_member's_sign": {"agree": 2, "disagree": 0}, "on_each_pair's_order": {"agree": 1, "disagree": 0}, "mean_difference": 0.8, "mean_absolute_difference_as_percent_of_the_mean_size": 12.3, "mean_absolute_difference_in_changes_between_members_as_percent_of_their_mean_size": 0.0}}}, {"quantity": "the rigid work of separation, in J/m²", "methods_and_checks": ["The work of separation is the energy to part the crystal at a cut, per unit area, and so is the sum of the two new faces' energies. The rigid one moves the two sides apart with no atom relaxed, and the traction is its slope with the opening. r²SCAN relaxed a member in VASP 6.6.1 (a patched build), and any other functional is a single point on its structures, strained to its own lattice but for HSE06 and r²SCAN+rVV10. The main method missed its check against published measurements, most of them taken from abstracts or at second hand: Griffith's toughness was off by 64% (1.3 MPa√m) at the median of 12 measured planes of metallic crystals, and too low in 9, as plastic flow adds to the real one, and the order was right in 60% of the pairs whose measurements differ by over 30%. The plane of lowest toughness was one that is seen to cleave most readily in 36 of 47 crystals."], "members": [{"member": "(1 0 0)", "r2SCAN": 7.45, "PBEsol": 7.64, "RPBE": 6.34, "r2SCAN+rVV10": 8.27}, {"member": "(1 1 1)", "r2SCAN": 6.12, "PBEsol": 6.32, "RPBE": 5.17, "r2SCAN+rVV10": 6.93}], "agreement": {"margin": 0.03, "all methods": {"on_each_member's_sign": {"agree": 2, "disagree": 0}, "on_each_pair's_order": {"agree": 1, "disagree": 0}}, "PBEsol against r2SCAN": {"on_each_member's_sign": {"agree": 2, "disagree": 0}, "on_each_pair's_order": {"agree": 1, "disagree": 0}, "mean_difference": 0.195, "mean_absolute_difference_as_percent_of_the_mean_size": 2.9, "mean_absolute_difference_in_changes_between_members_as_percent_of_their_mean_size": 0.8}, "RPBE against r2SCAN": {"on_each_member's_sign": {"agree": 2, "disagree": 0}, "on_each_pair's_order": {"agree": 1, "disagree": 0}, "mean_difference": -1.03, "mean_absolute_difference_as_percent_of_the_mean_size": 15.2, "mean_absolute_difference_in_changes_between_members_as_percent_of_their_mean_size": 12.0}, "r2SCAN+rVV10 against r2SCAN": {"on_each_member's_sign": {"agree": 2, "disagree": 0}, "on_each_pair's_order": {"agree": 1, "disagree": 0}, "mean_difference": 0.815, "mean_absolute_difference_as_percent_of_the_mean_size": 12.0, "mean_absolute_difference_in_changes_between_members_as_percent_of_their_mean_size": 0.8}}}, {"quantity": "the peak of the rigid traction, in GPa", "methods_and_checks": ["The work of separation is the energy to part the crystal at a cut, per unit area, and so is the sum of the two new faces' energies. The rigid one moves the two sides apart with no atom relaxed, and the traction is its slope with the opening. r²SCAN relaxed a member in VASP 6.6.1 (a patched build), and any other functional is a single point on its structures, strained to its own lattice but for HSE06 and r²SCAN+rVV10. The main method missed its check against published measurements, most of them taken from abstracts or at second hand: Griffith's toughness was off by 64% (1.3 MPa√m) at the median of 12 measured planes of metallic crystals, and too low in 9, as plastic flow adds to the real one, and the order was right in 60% of the pairs whose measurements differ by over 30%. The plane of lowest toughness was one that is seen to cleave most readily in 36 of 47 crystals."], "members": [{"member": "(1 0 0)", "r2SCAN": 50.6, "PBEsol": 51.4, "RPBE": 44.2, "r2SCAN+rVV10": 52.8}, {"member": "(1 1 1)", "r2SCAN": 44.9, "PBEsol": 46.4, "RPBE": 39.5, "r2SCAN+rVV10": 47.2}], "agreement": {"margin": 0.3, "all methods": {"on_each_member's_sign": {"agree": 2, "disagree": 0}, "on_each_pair's_order": {"agree": 1, "disagree": 0}}, "PBEsol against r2SCAN": {"on_each_member's_sign": {"agree": 2, "disagree": 0}, "on_each_pair's_order": {"agree": 1, "disagree": 0}, "mean_difference": 1.15, "mean_absolute_difference_as_percent_of_the_mean_size": 2.4, "mean_absolute_difference_in_changes_between_members_as_percent_of_their_mean_size": 12.3}, "RPBE against r2SCAN": {"on_each_member's_sign": {"agree": 2, "disagree": 0}, "on_each_pair's_order": {"agree": 1, "disagree": 0}, "mean_difference": -5.9, "mean_absolute_difference_as_percent_of_the_mean_size": 12.4, "mean_absolute_difference_in_changes_between_members_as_percent_of_their_mean_size": 17.5}, "r2SCAN+rVV10 against r2SCAN": {"on_each_member's_sign": {"agree": 2, "disagree": 0}, "on_each_pair's_order": {"agree": 1, "disagree": 0}, "mean_difference": 2.25, "mean_absolute_difference_as_percent_of_the_mean_size": 4.7, "mean_absolute_difference_in_changes_between_members_as_percent_of_their_mean_size": 1.8}}}, {"quantity": "Griffith's toughness at its least, in MPa√m", "methods_and_checks": ["The work of separation is the energy to part the crystal at a cut, per unit area, and so is the sum of the two new faces' energies. The rigid one moves the two sides apart with no atom relaxed, and the traction is its slope with the opening. r²SCAN relaxed a member in VASP 6.6.1 (a patched build), and any other functional is a single point on its structures, strained to its own lattice but for HSE06 and r²SCAN+rVV10. The main method missed its check against published measurements, most of them taken from abstracts or at second hand: Griffith's toughness was off by 64% (1.3 MPa√m) at the median of 12 measured planes of metallic crystals, and too low in 9, as plastic flow adds to the real one, and the order was right in 60% of the pairs whose measurements differ by over 30%. The plane of lowest toughness was one that is seen to cleave most readily in 36 of 47 crystals."], "members": [{"member": "(1 0 0)", "r2SCAN": 2.02}, {"member": "(1 1 1)", "r2SCAN": 1.89}]}]}